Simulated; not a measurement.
{"formula": "KLuW2O8", "space_group": "C2/c", "property": "sound speeds, the Debye temperature, and rough estimates of the thermal conductivity", "method": {"name": "Christoffel's equation for sound, starting from the crystal as relaxed in optB88-vdW", "program": "VASP 6.6.1", "run_in": "optB88-vdW", "by_quantity": ["Debye temperature, longitudinal speed of sound, transverse speed of sound: optB88-vdW, from the elastic constants"], "in_general": "The elastic constants, from strained cells in the ground state's own method, give the speeds and the Debye temperature. Cahill's model gives the conductivity of a glass, and Slack's formula a rough one for the crystal, with no scattering calculated and the anharmonicity guessed from Poisson's ratio. In our test on 51 measured crystals, with r²SCAN's elastic constants, Slack's was typically off by a factor of 2.6, either way. The ground state's own program gives the stresses. Our own scripts fit the elastic constants to them, and apply the published formulas."}, "values": {"longitudinal_sound_speed_of_a_polycrystal_in_km/s": 4.5, "shear_sound_speed_of_a_polycrystal_in_km/s": 2.25, "Debye_mean_of_the_sound_speeds_in_km/s": 2.47, "highest_sound_speed_in_any_direction_in_km/s": 5.19, "lowest_sound_speed_in_any_direction_in_km/s": 1.23, "acoustic_impedance_of_a_polycrystal_in_MRayl": 33.9, "Debye_temperature_from_the_elastic_constants_in_K": 312, "least_lattice_thermal_conductivity_at_300_K_by_Cahill's_model_in_W/(m_K)": 0.83, "lattice_thermal_conductivity_at_300_K_by_Slack's_formula_in_W/(m_K)": 1.3}, "structure": {"cell": {"a": 10.688, "b": 10.287, "c": 7.512, "beta": 130.82}, "sites": [["K", "4e", 0, 0.2021, 0.25], ["Lu", "4e", 0, 0.7728, 0.25], ["W", "8f", 0.1981, 0.5, 0.2347], ["O", "8f", 0.0219, 0.39, 0.9675], ["O", "8f", 0.1245, 0.0852, 0.6871], ["O", "8f", 0.1924, 0.4238, 0.4464], ["O", "8f", 0.2205, 0.1585, 0.1207]], "relaxed_in": "optB88-vdW", "starting_structure": "a measured one from the Crystallography Open Database"}, "notes_on_the_results": {"notes": ["Sound, from the elastic constants by VASP's optB88-vdW: in a polycrystal 4.50 km/s lengthwise and 2.25 in shear, from a bulk modulus of 102 GPa, a shear modulus of 38.1 GPa and a density of 7.54 g/cm³. Its acoustic impedance is 33.9 MRayl.", "The three waves' speeds in km/s are 4.19, 2.85 and 1.60 along a; 4.83, 3.04 and 1.23 along b; 4.79, 2.90 and 2.42 along c. Over all directions they range from 1.23 to 5.19.", "Debye temperature: 312 K, from a mean speed of 2.47 km/s, which is over the single crystal's directions and weights the slowest waves most.", "Cahill's model gives 0.83 W/(m K) at 300 K for the conductivity that its lattice would have as a glass, which is roughly the least that it could have.", "Slack's formula gives 1.3 W/(m K) at 300 K, for 24 atoms in the primitive cell and a Grüneisen parameter of 2.01, which is only guessed from Poisson's ratio, 0.33. No scattering of phonons was calculated."]}, "run_times": {"this_calculation": ["The learned potential PET-OMat, finite-difference Hessian to precondition DFT's relaxation, 9 runs (24 atoms): 11 to 17 s each on 4 vCPUs (AMD EPYC), summing to 2.2 min.", "VASP, optB88-vdW relaxation in a fixed cell for the elastic constants, 9 runs (24 atoms, 60 k-points): from 3.7 min (2 steps) to 42 min (4 steps) on 32 vCPUs, summing to 2.1 h.", "Together these used 68 vCPU-hours."]}}